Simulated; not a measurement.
{"formula": "Ca2Au3Ga", "space_group": "Fmmm", "property": "optical response and colour of a metal", "method": {"name": "r²SCAN", "program": "dft", "known_error": "In our tests on 21 metals, its reflectance near 633 nm missed the measured one by 4 percentage points in the median, but by 19 to 28 in copper, TiN and AuAl₂, and in an earlier test by 38 in VN."}, "notes": ["The spectrum is that of independent particles, without local fields or spin–orbit coupling. The free electrons' damping isn't calculated, but taken as 0.1 eV. The transitions between bands are smeared by 0.1 eV, and their lifetimes, which would smooth peaks and dips, are left out.", "A reflectance is a flat surface's at normal incidence, and the colour is that of its mirror reflection in daylight. They and ε are means over polarisations. The film is free-standing and has that mean ε, and the sunlight is AM1.5G. The sphere is far smaller than the wavelength, and a value for a range is a mean over photon energy. The dip is the lowest clear local minimum from 390 to 750 nm, and its place is only rough.", "r²SCAN puts the filled d bands of Au too high, so any transitions from them begin too low, in a true metal by some tenths of an eV.", "The lowest plasmon is taken as the first energy at which ε₁ rises through zero with an ε₂ under 2, or under 5 if that zero is sharp. The strongest peak of energy loss can lie far higher. Over 8 eV ε₁ often grazes zero, so the plasmon can be many eV wide, and another zero could have counted. Its energy hasn't been tested against measurement."], "caution": "The crystal's structure or ground state is in some doubt; see the notes after the results.", "structure": {"cell": {"a": 7.228, "b": 9.239, "c": 15.889}, "sites": [["Ca", "8f", 0.25, 0.25, 0.25], ["Ca", "8g", 0.2416, 0, 0], ["Au", "8i", 0, 0, 0.1731], ["Au", "16m", 0, 0.2383, 0.4131], ["Ga", "8i", 0, 0, 0.3331]], "relaxed_in": "r²SCAN", "starting_structure": "a calculated one from the Alexandria database"}, "values": {"unscreened_plasma_energy_of_free_electrons_eV": 5.07, "least_unscreened_plasma_energy_over_polarisations_eV": 5.01, "polarisation_of_plasmon_and_onset": "none, as they are those of the mean ε", "lowest_plasmon_eV": 11.32, "interband_onset_eV": null, "reflectance_percent": {"450 nm": 57, "550 nm": 55, "633 nm": 59, "650 nm": 63}, "permittivity_at_633_nm": {"ε1": -13, "ε2": 11}, "dip_in_reflectance": {"wavelength_nm": 590, "reflectance_percent": 54}, "interband_ε2": {"0.5 eV": 39, "0.75 eV": 39, "1 eV": 18, "1.25 eV": 14, "1.5 eV": 17, "2 eV": 9.9, "3 eV": 7.0, "5 eV": 6.1}, "plasmonic_quality_−ε1/ε2_at_633_nm": 1.1, "colour_CIELAB": {"L*": 79, "a*": 1, "b*": -2, "C*": 2}, "sunlight_absorbed_by_an_opaque_piece_percent": 32, "daylight_through_a_10_nm_film_percent": 45, "width_of_hyperbolic_range_eV": 0.81, "absorption_of_a_small_sphere_in_water_um2_per_um3": {"400 to 700 nm": 26, "700 to 1350 nm": 9.9}, "mean_interband_ε2_from_800_to_2500_nm": 24}, "ground_state": {"method": "r²SCAN", "program": "dft", "energy_above_hull_meV_per_atom": 26, "magnetic_order": "none"}, "notes_on_the_results": {"notes": ["The free electrons' plasma energy is 5.07 eV (5.0 along a, 5.1 along b and 5.1 along c). The mean ε₁ first rises through zero at 3.81 eV, but with an ε₂ of 3.8 that is too damped to count as a plasmon. With such a loss a zero counts only if its width is under a fifth of its energy, and this one's width is 1.15 eV. The lowest zero that is sharp, or has little loss, is the plasmon at 11.32 eV. By axis, the lowest plasmons are: 1.98 eV along a, none under 8 eV (a zero at 3.74 eV is too damped) along b and none under 8 eV (a zero at 3.69 eV is too damped) along c.", "Up to 8 eV, the mean ε₂ of the transitions between bands has local peaks of 18 at 1.6 eV, 7.6 at 3.1 eV and 6.2 at 5.2 eV. It is already over 1 at 0.3 eV, the lowest energy that is looked at, so no onset is given. A clear window, in which it stays under 1 just above the plasmon, is looked for only where the plasmon lies under 5 eV.", "At 633 nm, by axis, ε is −0.37 + 1.4i along a, −19 + 16i along b and −18 + 17i along c. Depending on the polarisation, it reflects 25% along a, 77% along b and 75% along c, a contrast of 52 points.", "Between 0.5 and 5 eV, a small sphere of it in water absorbs with its most prominent peak at 3.18 eV, where its cross-section for each volume is 83 μm² per μm³ and ε is −3.1 + 2.8i for the polarisation that absorbs most. The sphere's plasmon needs ε₁ near −3.5 and a small ε₂.", "From 2.08 eV to 2.89 eV the crystal is hyperbolic: ε₁ is negative for one polarisation and positive for another, and in both larger in size than ε₂. The loss matters least at 2.36 eV, where ε is 5.8 + 3.4i along a, −11 + 6.9i along b and −12 + 8.6i along c. Its lower end is set by the positive ε₁, and just beyond it ε is 1.2 + 1.4i along a. Its upper end is set by the positive ε₁, and just beyond it ε is 9.8 + 10i along a.", "The remaining notes are on the crystal's structure and ground state.", "Another structure of this formula, one built by analogy with a form of Ca₂Au₃Zn, in space group Cm, lies 24 meV per atom below the crystal."]}, "run_times": {"this_property": ["r²SCAN single point with independent-particle optics (12 atoms, 240 k-points, 120-point k-mesh for the optics, 187 bands, k·p interpolation between the k-points): 5.0 min on 4 vCPUs (Intel Xeon)."]}}